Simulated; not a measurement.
{"title": "Bi in place of Ge, by its depth in Ge(001)-2×1", "sort": "surface segregation", "process": "epitaxy on Ge from the vapour, or its doping, pretreatment or contamination", "equation": "Bi (deep) + Ge (shallow) → Bi (shallow) + Ge (deep)", "surface": "Ge(001)-2×1: rows of dimers, four to a cell. It is clean.", "series": [{"series": "surface segregation, as the dopant changes (crystal: Ge; face: (001)-2×1; cover: none; in a cell of four dimers)", "what_changes": "the dopant", "here": "Bi"}, {"series": "surface segregation, as the crystal changes (dopant: Bi; face: (001)-2×1; cover: none)", "what_changes": "the crystal", "here": "Ge, in a cell of four dimers"}, {"series": "surface segregation, as the face changes (dopant: Bi; crystal: Ge; cover: none)", "what_changes": "the face", "here": "(001)-2×1, in a cell of four dimers"}, {"series": "surface segregation, as the cover changes (dopant: Bi; crystal: Ge; face: (001)-2×1; in a cell of four dimers)", "what_changes": "the cover", "here": "none"}, {"series": "surface segregation, as the strain changes (dopant: Bi; crystal: Ge; face: (001)-2×1; cover: none; in a cell of four dimers)", "what_changes": "the strain", "here": "none"}], "method": {"slab": "The slab has 14 atomic layers, and was built at the bulk's r²SCAN+rVV10 lattice constants. Its lowest two layers are held, as is the underside's ending of H. The top's reconstruction and cover were chosen, and weren't tested against others. The dopant was relaxed from the lattice's sites. No other form, such as an interstitial, was searched for. For this record DFT relaxed all but the 32 held atoms of the slab's 128 (BiGe₁₁₁H₁₆), in a periodic cell of 11.31 by 11.31 Å at 90° (1.28 nm²) that is 32.5 Å high.", "dft": "Plane-wave PAW DFT in our DFT code, with a cutoff of 510 eV (around which the plane waves fade out), a 2×2 mesh of k-points shifted from Γ by 0.5 and 0.5 of a step, Gaussian smearing of 0.02 eV and a dipole correction. Structures were converged on r²SCAN+rVV10's own forces, to 0.03 eV/Å unless a doubt says otherwise, by our optimiser, in which a learned potential only chooses the next point. Each energy is then a single point with a search for lower electronic states, magnetic ones included. The values in HSE06-D3(BJ), rev-vdW-DF2 and RPBE are such single points on r²SCAN+rVV10's structures, and not those methods' own minima or saddles. RPBE has no dispersion term, so can put a state that dispersion binds, as it does a large adsorbed molecule, far too high.", "search": "Each slab was relaxed by DFT from the built lattice, with no search for rebuilt forms, so a lower form may exist.", "warnings": "The optimiser's points go through the program's interface for dynamics, which can warn of a trajectory's energy whenever the search jumps to an unrelated structure. A real change of electronic state at a given structure shows against its single point, and is then listed as a doubt."}, "known_errors": ["This sort of step missed our check against measurements. Against 6 measured segregation enthalpies on Si(001) and Ge(001), r²SCAN+rVV10 was off by 0.29 eV on average (53% of their mean size), and too low in 4. On the same structures the error was 0.30 eV (53%) in HSE06-D3(BJ), 0.26 eV (47%) in rev-vdW-DF2, 0.28 eV (51%) in RPBE. Of 9 differences over 0.3 eV between those cases, r²SCAN+rVV10 had the right sign in 8, and was off by 0.39 eV (72%) on average. The references are all one laboratory's, from growth that may not have reached equilibrium, and no compound was checked.", "On our structures, mostly of non-metals, VASP's single points repeated 133 of r²SCAN+rVV10's barriers to 0.008 eV on average (1% of their mean size), and 159 reaction energies to 0.012 eV (1%). A finer k-mesh moved such values by under 0.01 eV on average (under 1%), and by 0.17 eV at most.", "Segregation energies can depend more on the k-mesh than that average, where the dopant gives a carrier. A dopant can also give its carrier to the surface's own states, and its energy then needn't have levelled off by the deep reference's layer.", "Energies are electronic ones, extrapolated to no smearing, with no zero-point, thermal or entropy terms and no spin–orbit coupling. They hold for this slab and coverage, and the slab's size wasn't varied for this case."], "doubts": ["Some of these results are doubtful; see the notes after them."], "values": [{"quantity": "segregation energy to the top atomic layer", "definition": "The neutral slab's energy with the Bi atom there, less that with it in the ninth atomic layer, so it's negative where the shallower site is favoured. There is one Bi atom to 128 Å² of the face, so neither state is the dilute bulk's.", "eV": {"r²SCAN+rVV10": -1.67, "HSE06-D3(BJ)": -1.42, "rev-vdW-DF2": -1.67, "RPBE": -1.8}, "agreement": "The slab's 3 methods with dispersion agree on the sign, and span 0.25 eV, or 15% of r²SCAN+rVV10's value. RPBE, without dispersion, has the same sign as r²SCAN+rVV10."}, {"quantity": "segregation energy to the second atomic layer", "definition": "As for the value before, at this site.", "eV": {"r²SCAN+rVV10": -0.73, "HSE06-D3(BJ)": -0.69, "rev-vdW-DF2": -0.64, "RPBE": -0.63}, "agreement": "The slab's 3 methods with dispersion agree on the sign, and span 0.09 eV, or 12% of r²SCAN+rVV10's value. RPBE, without dispersion, has the same sign as r²SCAN+rVV10."}, {"quantity": "segregation energy to the third atomic layer (between the dimer rows)", "definition": "As for the value before, at this site.", "eV": {"r²SCAN+rVV10": -0.51, "HSE06-D3(BJ)": -0.49, "rev-vdW-DF2": -0.4, "RPBE": -0.41}, "agreement": "The slab's 3 methods with dispersion agree on the sign, and span 0.11 eV, or 22% of r²SCAN+rVV10's value. RPBE, without dispersion, has the same sign as r²SCAN+rVV10."}, {"quantity": "segregation energy to the third atomic layer (under a dimer row)", "definition": "As for the value before, at this site.", "eV": {"r²SCAN+rVV10": -0.43, "HSE06-D3(BJ)": -0.36, "rev-vdW-DF2": -0.4, "RPBE": -0.4}, "agreement": "The slab's 3 methods with dispersion agree on the sign, and span 0.07 eV, or 16% of r²SCAN+rVV10's value. RPBE, without dispersion, has the same sign as r²SCAN+rVV10."}, {"quantity": "segregation energy to the fourth atomic layer (between the dimer rows)", "definition": "As for the value before, at this site.", "eV": {"r²SCAN+rVV10": -0.43, "HSE06-D3(BJ)": -0.43, "rev-vdW-DF2": -0.34, "RPBE": -0.34}, "agreement": "The slab's 3 methods with dispersion agree on the sign, and span 0.09 eV, or 21% of r²SCAN+rVV10's value. RPBE, without dispersion, has the same sign as r²SCAN+rVV10."}, {"quantity": "segregation energy to the fourth atomic layer (under a dimer row)", "definition": "As for the value before, at this site.", "eV": {"r²SCAN+rVV10": -0.35, "HSE06-D3(BJ)": -0.33, "rev-vdW-DF2": -0.29, "RPBE": -0.29}, "agreement": "The slab's 3 methods with dispersion agree on the sign, and span 0.06 eV, or 17% of r²SCAN+rVV10's value. RPBE, without dispersion, has the same sign as r²SCAN+rVV10."}, {"quantity": "segregation energy to the sixth atomic layer", "definition": "As for the value before, at this site.", "eV": {"r²SCAN+rVV10": -0.19, "HSE06-D3(BJ)": -0.21, "rev-vdW-DF2": -0.15, "RPBE": -0.15}, "agreement": "The slab's 3 methods with dispersion agree on the sign, and span 0.06 eV, or 32% of r²SCAN+rVV10's value. RPBE, without dispersion, has the same sign as r²SCAN+rVV10."}], "notes": ["In HSE06-D3(BJ) the total moment of 8 of the states doesn't fit the number of electrons, since levels are partly filled over the k-points. A state with a gap may lie lower in that method."], "states": {"about": "All of these are r²SCAN+rVV10's, unless a key names another method. An atom's number is its place in the cell, and a bonded neighbour is any atom within about 1.3 times the sum of the covalent radii, which at a saddle can be a mere contact. Bader's charges are left out where their basins were doubtful, and on a slab with covalent bonds between like atoms, where their signs can mislead. Löwdin's are on another scale, and are too positive by the electrons that their orbitals miss, as their mean shows. A slab's gap and edges are those of the whole thin slab at its k-points, surface states and underside included, so they aren't the material's own. Those points omit Γ, so they can overstate even the slab's gap, and serve only to compare states. The dipole is the whole cell's, and is positive where its positive end is on top.", "each": [{"state": "Bi in the top atomic layer", "formula": "BiGe₁₁₁H₁₆", "forms_relaxed_by_dft": 2, "bonded_neighbours_Å": {"Bi6": "Ge13 2.75, Ge12 2.75, Ge8 2.91"}, "loewdin_charges_e": {"Bi6": 0.18, "mean of all atoms": 0.03}, "gap_eV": {"r²SCAN+rVV10": 0.0, "HSE06-D3(BJ)": 0.0}, "dipole_e_Å": -0.29, "positions_Å": "Bi6 6.06 6.06 25.77; Ge8 8.12 8.12 25.74; Ge12 7.20 4.27 24.02; Ge13 4.27 7.20 24.02"}, {"state": "Bi in the second atomic layer", "formula": "BiGe₁₁₁H₁₆", "forms_relaxed_by_dft": 4, "bonded_neighbours_Å": {"Bi12": "Ge6 2.69, Ge20 2.75, Ge22 2.75, Ge4 2.81"}, "loewdin_charges_e": {"Bi12": 0.31, "mean of all atoms": 0.03}, "gap_eV": {"r²SCAN+rVV10": 0.0, "HSE06-D3(BJ)": 0.0}, "dipole_e_Å": -0.08, "positions_Å": "Ge4 9.25 3.19 25.83; Ge6 6.31 6.64 24.86; Bi12 7.15 4.16 24.23; Ge20 5.52 2.70 22.56; Ge22 8.54 5.69 22.43"}, {"state": "Bi in the third atomic layer (between the dimer rows)", "formula": "BiGe₁₁₁H₁₆", "forms_relaxed_by_dft": 2, "bonded_neighbours_Å": {"Bi20": "Ge26 2.72, Ge27 2.72, Ge12 2.72, Ge9 2.72"}, "loewdin_charges_e": {"Bi20": 0.36, "mean of all atoms": 0.03}, "gap_eV": {"r²SCAN+rVV10": 0.0, "HSE06-D3(BJ)": 0.0}, "dipole_e_Å": -0.16, "positions_Å": "Ge9 3.92 1.28 24.21; Ge12 7.39 4.37 24.21; Bi20 5.66 2.83 22.79; Ge26 7.16 1.29 21.13; Ge27 4.15 4.36 21.13"}, {"state": "Bi in the third atomic layer (under a dimer row)", "formula": "BiGe₁₁₁H₁₆", "forms_relaxed_by_dft": 2, "bonded_neighbours_Å": {"Bi22": "Ge30 2.70, Ge28 2.70, Ge14 2.77, Ge12 2.77, Ge5 3.24, Ge6 3.25"}, "loewdin_charges_e": {"Bi22": 0.38, "mean of all atoms": 0.03}, "gap_eV": {"r²SCAN+rVV10": 0.0, "HSE06-D3(BJ)": 0.0}, "dipole_e_Å": -0.16, "positions_Å": "Ge5 10.64 4.98 24.83; Ge6 6.33 6.34 24.83; Ge12 7.08 4.09 24.30; Ge14 9.89 7.22 24.30; Bi22 8.48 5.66 22.50; Ge28 10.02 4.09 20.94; Ge30 6.95 7.23 20.93"}, {"state": "Bi in the fourth atomic layer (between the dimer rows)", "formula": "BiGe₁₁₁H₁₆", "forms_relaxed_by_dft": 2, "bonded_neighbours_Å": {"Bi27": "Ge38 2.71, Ge35 2.72, Ge21 2.72, Ge20 2.72"}, "loewdin_charges_e": {"Bi27": 0.34, "mean of all atoms": 0.03}, "gap_eV": {"r²SCAN+rVV10": 0.0, "HSE06-D3(BJ)": 0.0}, "dipole_e_Å": -0.23, "positions_Å": "Ge20 5.79 2.68 22.89; Ge21 2.68 5.79 22.89; Bi27 4.27 4.27 21.29; Ge35 2.76 2.76 19.62; Ge38 5.76 5.76 19.60"}, {"state": "Bi in the fourth atomic layer (under a dimer row)", "formula": "BiGe₁₁₁H₁₆", "forms_relaxed_by_dft": 2, "bonded_neighbours_Å": {"Bi30": "Ge40 2.68, Ge38 2.70, Ge22 2.73, Ge24 2.73"}, "loewdin_charges_e": {"Bi30": 0.33, "mean of all atoms": 0.03}, "gap_eV": {"r²SCAN+rVV10": 0.0, "HSE06-D3(BJ)": 0.0}, "dipole_e_Å": -0.21, "positions_Å": "Ge22 8.70 5.44 22.66; Ge24 5.44 8.70 22.66; Bi30 7.10 7.11 21.21; Ge38 5.55 5.55 19.66; Ge40 8.64 8.65 19.65"}, {"state": "Bi in the sixth atomic layer", "formula": "BiGe₁₁₁H₁₆", "forms_relaxed_by_dft": 2, "bonded_neighbours_Å": {"Bi44": "Ge52 2.68, Ge38 2.69, Ge36 2.69, Ge54 2.70"}, "loewdin_charges_e": {"Bi44": 0.35, "mean of all atoms": 0.03}, "gap_eV": {"r²SCAN+rVV10": 0.0, "HSE06-D3(BJ)": 0.0}, "dipole_e_Å": -0.38, "positions_Å": "Ge36 8.58 2.64 19.92; Ge38 5.50 5.78 19.91; Bi44 7.05 4.22 18.36; Ge52 5.53 2.70 16.75; Ge54 8.61 5.79 16.82"}, {"state": "Bi in the ninth atomic layer", "formula": "BiGe₁₁₁H₁₆", "forms_relaxed_by_dft": 2, "bonded_neighbours_Å": {"Bi70": "Ge76 2.69, Ge77 2.69, Ge59 2.69, Ge62 2.69"}, "loewdin_charges_e": {"Bi70": 0.35, "mean of all atoms": 0.03}, "gap_eV": {"r²SCAN+rVV10": 0.0, "HSE06-D3(BJ)": 0.0}, "dipole_e_Å": -0.59, "positions_Å": "Ge59 4.10 4.10 15.65; Ge62 7.21 7.21 15.69; Bi70 5.66 5.66 14.12; Ge76 7.20 4.12 12.55; Ge77 4.12 7.20 12.55"}]}, "notes_on_the_results": {"doubts": ["As DFT relaxed the state “Bi in the top atomic layer”, Bi6–Ge22 and Bi6–Ge24 parted."]}, "run_times": ["r²SCAN+rVV10 relaxation in our DFT code, with the learned potential PET-MAD choosing the steps, 18 runs (128 atoms): 372 to 2,504 s each on 32 vCPUs (AMD EPYC, Intel Xeon).", "r²SCAN+rVV10 single point in our DFT code, with a search for lower electronic states, 18 runs (128 atoms): 192 to 2,121 s each on 32 vCPUs (AMD EPYC, Intel Xeon).", "rev-vdW-DF2 single point in our DFT code, with a search for lower electronic states, 8 runs (128 atoms): 136 to 1,355 s each on 32 vCPUs (AMD EPYC, AMD EPYC 9755, Intel Xeon).", "RPBE single point in our DFT code, with a search for lower electronic states, 8 runs (128 atoms): 150 to 378 s each on 32 vCPUs (AMD EPYC, AMD EPYC 9755, Intel Xeon).", "HSE06-D3(BJ) single point in our DFT code, with a search for lower electronic states, 8 runs (128 atoms): 36 to 38 s each on one H100."]}